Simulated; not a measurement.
{"formula": "K5CuPoO2", "space_group": "P4/mmm", "property": "spin–orbit splittings at the band edges", "method": {"name": "r²SCAN with spin–orbit coupling", "program": "dft", "known_error": "In our tests on 11 semiconductors with no atom heavier than tellurium, r²SCAN's split-off energies were typically 5% under the measured ones (in Carrier and Wei, arXiv:cond-mat/0403409), while its gaps are usually too narrow, and its spin splittings have had only one test against measurement (Sakano et al., arXiv:1205.3005)."}, "notes": ["The bands, and so the gap, were made self-consistent with spin–orbit coupling, with no atom moved.", "The crystal has an inversion, which with time reversal keeps every level twofold, so no band's spins are split.", "The remaining notes are on the crystal's structure and ground state.", "Nearly all the compounds of Po from which the hull is built are copies of like elements' compounds, so a missing competing phase is likelier than usual.", "r²SCAN+rVV10 puts Cu's and Ag's filled d levels too high, so such a compound's gap is typically 0.6 to 1.1 eV too narrow, and can close."], "values": {"r²SCAN_gap_without_the_coupling_eV": 1.31, "r²SCAN_gap_with_the_coupling_eV": 1.24, "valence_top_at": "Z", "conduction_bottom_at": "Γ", "valence_spin_splitting_meV": 0, "valence_spin_splitting_coefficient_α_eV_Å": 0, "conduction_spin_splitting_meV": 0, "conduction_spin_splitting_coefficient_α_eV_Å": 0}, "structure": {"cell": {"a": 5.38, "c": 8.927}, "sites": [["K", "1a", 0, 0, 0], ["K", "4i", 0, 0.5, 0.2714], ["Cu", "1b", 0, 0, 0.5], ["Po", "1c", 0.5, 0.5, 0], ["O", "2g", 0, 0, 0.3004]], "relaxed_in": "r²SCAN+rVV10", "starting_structure": "a guess, made by putting other elements into another crystal's structure, with its cell estimated from like compounds, by learned potentials and a fit to DFT's volumes"}, "ground_state": {"method": "r²SCAN+rVV10", "program": "dft", "energy_above_hull_meV_per_atom": 0, "magnetic_order": "none"}, "notes_on_the_results": {"notes": ["Without the coupling, neither edge is a threefold level that lies clear of the other bands, so no split-off energy is given."]}, "run_times": {"this_property": ["r²SCAN single point, 2 runs (9 atoms): 14 s (36 k-points) and 21 s (150 k-points) on 4 vCPUs (Intel Xeon).", "r²SCAN single point with band energies, 2 runs (9 atoms, 36 k-points): 19 s (bands at 20 k-points) and 25 s (bands at 44 k-points) on 4 vCPUs (Intel Xeon).", "r²SCAN+SOC single point with band energies (9 atoms, 36 k-points, with a search for the band edges over many further k-points): 2.1 min on 16 vCPUs (Intel Xeon).", "Together these used 38 vCPU-minutes."]}}